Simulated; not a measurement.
{"formula": "GaSiTe4", "space_group": "I-4", "property": "plasma frequency and Fermi velocity", "method": {"name": "r²SCAN+rVV10", "program": "The DFT code and BoltzTraP2 26.3.1", "known_error": "In our tests on 28 metals, its plasma frequencies missed the measured ones by 13% in the median and were mostly too high, most of all in the magnets Fe and FeSn, at 1.7 and 2.6 times the measured."}, "notes": ["BoltzTraP2 interpolated the bands from 168 irreducible k-points. The sums over the Fermi surface are at 300 K, without spin–orbit coupling. The plasma frequency is Drude's, unscreened. All electrons are taken to have one mean free path λ, which isn't calculated. Correlations that make electrons heavier are left out."], "values": {"plasma_frequency_eV": 2.64, "rms_fermi_velocity_1e5_m_per_s": 2.86, "resistivity_times_mean_free_path_1e-16_ohm_m2": 22.5, "lowest_plasma_frequency_eV": 2.54, "highest_plasma_frequency_eV": 2.83, "resistivity_times_mean_free_path_along_best_axis_1e-16_ohm_m2": 19.9, "resistivity_times_mean_free_path_along_worst_axis_1e-16_ohm_m2": 24.2}, "structure": {"cell": {"a": 5.926, "c": 10.721}, "sites": [["Ga", "2a", 0, 0, 0], ["Si", "2c", 0, 0.5, 0.25], ["Te", "8g", 0.2262, 0.2356, 0.6253]], "relaxed_in": "r²SCAN+rVV10", "starting_structure": "a calculated one from the Alexandria database"}, "ground_state": {"method": "r²SCAN+rVV10", "program": "dft", "energy_above_hull_meV_per_atom": 85, "magnetic_order": "none"}, "notes_on_the_results": {"notes": ["The plasma frequency is 2.54 eV in the ab plane and 2.83 along c, with a root mean square of 2.64. On their own k-mesh, these sums have 1.02 states per eV and atom at the Fermi level.", "The resistivity times λ is 24.2 × 10⁻¹⁶ Ω m² in the ab plane and 19.9 along c, with a harmonic mean of 22.5."]}, "run_times": {"this_property": ["r²SCAN+rVV10 single point with band energies (6 atoms, 245 k-points, bands at 67 k-points): 29 s on 4 vCPUs (Intel Xeon).", "r²SCAN+rVV10 single point with band energies, 2 runs (6 atoms, 245 k-points): 16 s (bands at 168 k-points) and 29 s (bands at 320 k-points) on 16 vCPUs (Intel Xeon).", "BoltzTraP2, band interpolation and Boltzmann transport, 2 runs (6 atoms, 3 bands): 3 s (168 irreducible k-points) and 4 s (67 irreducible k-points) on 4 vCPUs (AMD EPYC).", "Together these used 14 vCPU-minutes."]}}